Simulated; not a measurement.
{"formula": "MnAuTe4", "space_group": "P2/m", "property": "Mössbauer parameters", "of": {"nucleus": "197Au"}, "method": {"name": "r²SCAN+rVV10", "program": "dft", "known_error": "Those of linear gold(I) were 11 to 38% too small, and those of square-planar gold(III) up to 1.9 mm/s off, most of all where the measured one is near zero. These runs use the DFT code's usual PAW data, as the ground state did."}, "notes": ["The hyperfine field rests on the calculated magnetic order, leaves out its orbital and dipolar parts, which can be as large, and isn't given as a value. It has hardly been tested at this nucleus, and may be several times off.", "Spin–orbit coupling is left out, which can move the gradients at and beside Au and Te. In our tests it moved some heavy elements' by next to nothing, and Bi's in Bi₂Se₃ by over half.", "The gradients are those of the magnetic state, whose order, uneven filling of the orbitals or slight distortion can give a site a gradient or an asymmetry that the structure's symmetry forbids.", "The remaining notes are on the crystal's structure and ground state.", "r²SCAN+rVV10 can give a metal moments that are too large, or that the real one lacks, and can choose the wrong order."], "structure": {"cell": {"a": 5.497, "b": 4.067, "c": 7.427, "beta": 90.36}, "sites": [["Mn", "1a", 0, 0, 0], ["Au", "1f", 0, 0.5, 0.5], ["Te", "2m", 0.2336, 0, 0.3365], ["Te", "2n", 0.3091, 0.5, 0.873]], "relaxed_in": "r²SCAN+rVV10", "starting_structure": "a calculated one, made by putting other elements into a structure from the Materials Project or the Crystallography Open Database and relaxing it with the learned potential PET-OMat"}, "values": {"sites": {"Au": {"isomer_shift_mm_per_s": null, "quadrupole_splitting_mm_per_s": 2.61, "Vzz_1e21_V_per_m2": 24.1, "asymmetry": 0.36, "Vzz_axis": "at 90° to its shortest bond (to Te)", "contact_hyperfine_field_T": null}}}, "ground_state": {"method": "r²SCAN+rVV10", "program": "dft", "energy_above_hull_meV_per_atom": 13, "magnetic_order": "ferromagnetic"}, "notes_on_the_results": {"notes": ["The parameters are for atoms at rest. Velocities are for the γ ray of 77.3 keV. The splitting has the sign of eQVzz, for the ground level's tabulated quadrupole moment Q of +547 mb (Stone, IAEA, INDC(NDS)-0833, 2021).", "At Au the isomer shift comes out as +2.15 mm/s.", "At Au the calculation gives a contact hyperfine field of +21.2 T, counted as positive along the crystal's net spin moment.", "By Löwdin's projections in the DFT code, Au's d orbitals hold 9.57 electrons, and dxy + dx²−y² − (dxz + dyz)/2 − dz² is −0.22, with z along the axis of Vzz. These counts move charge from anions to cations, so they compare only between sites with like neighbours, and to about 0.03 electron. A positive imbalance makes Vzz more positive, but uneven p orbitals, which aren't counted, often outweigh it.", "The isomer shift is against a source in Pt, from the density at the nucleus by a straight line that is fitted to the measured shifts of 12 sites. It misses those by nearly a fifth of their range, so the shift isn't given as a value."]}, "run_times": {"this_property": ["r²SCAN+rVV10 single point with electric field gradients (6 atoms, 2,400 k-points, spin-polarised): 2.7 min on 16 vCPUs (Intel Xeon).", "r²SCAN+rVV10 single point with electric field gradients on a coarser k-mesh as a check (6 atoms, 1,056 k-points, spin-polarised): 34 s on 16 vCPUs (Intel Xeon).", "r²SCAN+rVV10 single point (6 atoms, 560 k-points, spin-polarised): 57 s on 16 vCPUs (AMD EPYC).", "Together these used 67 vCPU-minutes."]}}